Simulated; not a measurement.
{"material": "amorphous Ge₂₉Sn₁₂Si₉Te₅₀", "nominal_atomic_percent": {"Ge": 29.0, "Si": 9.0, "Sn": 12.0, "Te": 50.0}, "how_its_cells_were_made": "A learned potential (a NEP) cooled 6 melts of about 100 atoms (starting temperature 1200 K) at 0.7 K/ps, under 0.3 GPa, and another, PET-MAD, annealed them. VASP, in r²SCAN+rVV10 without spin, then relaxed each glass's atoms and volume at 0 K. The melts were cooled under a load, which was chosen to bring six trial glasses near their measured densities. So fast a quench leaves more disorder than a real glass has, and the composition may really crystallise or unmix.", "cell": "Number 5 of 6. One cell's values scatter about the glass's.", "atoms_in_the_cell": {"Ge": 29, "Si": 9, "Sn": 12, "Te": 50}, "structure": {"method": "A learned potential's quench, last relaxed in r²SCAN+rVV10 by our DFT code.", "cubic_cell_side_angstrom": 14.707, "positions_angstrom": {"Ge": [[3.68, 5.44, 0.51], [13.23, 3.62, 5.79], [10.52, 9.1, 8.73], [12.2, 1.2, 3.05], [1.11, 8.98, 1.26], [11.2, 11.25, 11.89], [4.32, 0.59, 11.31], [2.39, 1.59, 12.93], [10.39, 10.41, 14.09], [10.85, 4.63, 5.29], [0.12, 0.16, 5.47], [0.14, 7.01, 2.58], [10.28, 4.54, 0.88], [1.43, 6.2, 12.44], [3.81, 0.15, 5.93], [7.49, 13.2, 13.34], [12.65, 14.38, 14.17], [4.52, 11.5, 7.78], [5.59, 1.63, 2.94], [6.99, 8.44, 6.74], [5.83, 12.72, 2.54], [14.53, 8.29, 7.34], [1.76, 2.56, 10.69], [11.29, 13.7, 12.12], [11.95, 2.56, 10.82], [12.86, 9.84, 8.49], [10.28, 6.49, 13.84], [11.0, 9.27, 3.2], [10.42, 6.67, 8.97]], "Si": [[3.58, 8.84, 4.39], [9.41, 5.29, 7.22], [12.0, 9.47, 0.94], [5.9, 9.16, 4.69], [3.92, 12.9, 11.85], [8.97, 14.27, 11.74], [2.27, 6.88, 3.93], [4.48, 7.63, 14.3], [3.69, 5.32, 11.88]], "Sn": [[1.51, 2.34, 2.86], [8.49, 1.54, 0.56], [7.32, 3.42, 10.14], [5.86, 9.76, 0.74], [9.62, 12.08, 5.95], [0.43, 12.92, 9.49], [13.84, 11.45, 4.36], [3.49, 7.01, 7.99], [13.81, 6.24, 10.77], [8.06, 1.11, 6.2], [7.51, 5.12, 3.47], [0.53, 2.31, 0.01]], "Te": [[10.29, 5.42, 11.34], [9.57, 2.97, 8.24], [2.48, 0.46, 9.25], [9.55, 9.04, 6.24], [14.34, 3.55, 9.6], [6.24, 0.85, 9.1], [3.69, 14.35, 3.21], [2.41, 12.77, 13.93], [6.93, 5.81, 7.0], [5.91, 11.4, 12.29], [1.3, 7.9, 9.69], [14.09, 10.94, 0.79], [10.39, 6.23, 3.14], [12.56, 2.33, 13.55], [12.68, 7.53, 14.15], [3.14, 10.39, 2.39], [7.56, 4.4, 0.57], [5.55, 2.47, 5.56], [0.28, 14.04, 12.54], [3.95, 5.07, 3.1], [4.46, 3.51, 13.53], [12.3, 0.92, 5.85], [9.42, 2.73, 4.12], [13.55, 3.68, 3.08], [14.64, 14.51, 2.85], [5.5, 7.06, 12.03], [13.43, 10.23, 11.05], [5.95, 0.25, 14.48], [1.06, 5.23, 0.22], [3.65, 4.16, 9.64], [8.92, 2.03, 12.19], [12.38, 0.0, 9.97], [2.88, 11.27, 10.21], [9.18, 10.64, 10.32], [8.57, 8.53, 13.77], [11.06, 12.11, 3.4], [8.27, 13.7, 9.36], [1.34, 12.81, 6.4], [7.71, 14.55, 3.22], [2.22, 8.63, 13.48], [13.36, 8.48, 4.45], [6.21, 11.63, 5.09], [7.33, 8.33, 2.82], [6.08, 9.53, 8.88], [9.04, 12.34, 0.56], [12.75, 6.22, 7.84], [1.82, 2.07, 5.91], [1.62, 5.77, 6.09], [12.42, 11.98, 7.06], [2.71, 9.68, 6.62]]}}, "density": {"method": "The volume that VASP's r²SCAN+rVV10 gave after the learned potential's quench.", "known_error": "It was about 4% under the measured density in 32 chalcogenide glasses and films.", "g_per_cm3": 5.31}, "thermal_conductivity": {"method": "Calculated by the harmonic theory of Allen and Feldman, in r²SCAN+rVV10 without spin, by our plane-wave PAW DFT code. That relaxed the cell's atoms again at its volume, to 0.003 eV/Å, and found its force constants by perturbation theory, at 300 eV and Γ. They were interpolated to 4×4×4 wavevectors, with the long-ranged forces of the Born charges. A mode's diffusivity sums its couplings to the others by the heat flux, and we gave that sum's delta function a Gaussian's standard deviation of 0.32 meV, which is four spacings of the lower half of the modes. The modes have Bose–Einstein statistics, and the structure is frozen at every temperature. Anharmonicity, the long free paths of sound waves, any electrons' heat and a film's interfaces are left out.", "known_error": "It usually reads low, and it failed its check on changes. For about 35 chalcogenide glasses and films at room temperature, it gave a median of about 0.75 of the measured value, and 0.6 to 1.15 for eight in ten. Most bulk selenides read about 0.7, as did Ge₂Sb₂Te₅, the best-measured film, while one laboratory's films and two Te-rich glasses mostly read high. It followed the changes among bulk Ge–Ga–Se glasses, but among like tellurides it did worse than assuming none. Other temperatures are unchecked, and many such glasses soften or crystallise below 600 K.", "at_300_k_w_per_m_k": 0.144, "along_x_y_and_z_at_300_k_w_per_m_k": [0.142, 0.141, 0.147], "by_temperature_w_per_m_k": {"100 K": 0.134, "150 K": 0.14, "200 K": 0.142, "250 K": 0.143, "300 K": 0.144, "400 K": 0.144, "500 K": 0.144, "600 K": 0.145}}, "dielectric_response": {"method": "Perturbation theory in r²SCAN+rVV10 by our DFT code, on one shifted k-point, with the ions' part from the harmonic modes at Γ. One soft mode can dominate that part in a cell.", "known_error": "These weren't checked against measurements, and defect levels in a quenched cell's gap can inflate them. In 99 chalcogenide cells the electronic constant was a median 6% above that of a method in VASP, and the static one 9%. In this cell, the program warned that the k-points may be too few for this response.", "electronic_dielectric_constant": 16.4, "static_dielectric_constant": 28.7, "mean_born_charges_e": {"Ge": 1.64, "Si": 1.39, "Sn": 3.08, "Te": -1.94}}, "run_times": ["r²SCAN+rVV10 relaxation, perturbation theory with a field and Allen–Feldman sums in our DFT code (100 atoms): 1,252 s on 16 vCPUs (AMD EPYC)."]}